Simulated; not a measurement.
{"formula": "Fe4Ru8GaSi3", "space_group": "R-3m", "property": "magnetic ground state among collinear orders", "method": {"name": "r²SCAN", "program": "dft", "known_error": "On metals of V to Ni other than oxides and halides in our tests, it told rightly whether a magnet has a net moment or is an antiferromagnet in 82 of 96, made strong magnets' net moments 14% too large on average, and gave moments to 13 of 22 that have no magnetic order. Its competing phases and elements may have used any of our builds. Put on one zero, their energies agreed within 0.13 meV per atom in nine of ten, but about one magnetic run in fifty ended in another state."}, "notes": ["The moments are spins alone, and a site's is that within a sphere whose radius is about 0.4 of its atom's shortest bond.", "A label such as Fe1 counts that element's sites, in the structure's order.", "The polarisation is averaged over about 0.1 eV.", "Moments that are too large can reverse the polarisation's sign, as they do in iron.", "In our tests r²SCAN made most magnetic metals' net moments too large, a few by over half. A weak moment can be several times too large, and even a large one may not be real."], "caution": "Some of these results are doubtful; see the notes after them.", "values": {"magnetic_order": "ferromagnetic", "kind_of_order_is_decided_in_this_method": true, "net_moment_μB_per_formula_unit": 15.51, "magnetisation_T": 0.88, "site_moments_μB": {"Fe1": 3.15, "Fe2": 3.15, "Ru1": 0.32, "Ru2": 0.4, "Ru3": 0.43, "Ru4": 0.35}, "spin_polarisation_at_fermi_level_percent": 78, "list_of_orders": [{"order": "parallel spins", "energy_meV_per_magnetic_atom": 0}, {"order": "spins opposed in none of the Fe1–Fe1 pairs at 4.15 Å, all of the Fe2–Fe2 pairs at 4.15 Å and none of the Fe1–Fe2 pairs at 4.19 Å", "energy_meV_per_magnetic_atom": 19.1}, {"order": "spins opposed in all of the Fe1–Fe1 pairs at 4.15 Å, none of the Fe2–Fe2 pairs at 4.15 Å and none of the Fe1–Fe2 pairs at 4.19 Å", "energy_meV_per_magnetic_atom": 25}]}, "structure": {"cell": {"a": 4.166, "c": 40.827}, "sites": [["Fe", "6c", 0, 0, 0.1253], ["Fe", "6c", 0, 0, 0.3747], ["Ru", "6c", 0, 0, 0.0643], ["Ru", "6c", 0, 0, 0.1875], ["Ru", "6c", 0, 0, 0.3108], ["Ru", "6c", 0, 0, 0.438], ["Ga", "3a", 0, 0, 0], ["Si", "3b", 0, 0, 0.5], ["Si", "6c", 0, 0, 0.2496]], "relaxed_in": "r²SCAN", "starting_structure": "a calculated one, made by putting other elements into a structure from the Materials Project or the Crystallography Open Database and relaxing it with the learned potential PET-OMat"}, "ground_state": {"method": "r²SCAN", "program": "dft", "energy_above_hull_meV_per_atom": 0}, "notes_on_the_results": {"notes": ["By their coarse meshes of k-points, the list's energies can be several meV off.", "This is the lowest state found from 18 collinear starts. The list's distances and energies, per Fe, are from rougher runs with fewer k-points, on the structure relaxed from parallel spins. With the two compared states relaxed and with the full k-points, the best other state of short period (spins opposed in none of the Fe1–Fe1 pairs at 4.15 Å, none of Fe2–Fe2 at 4.15 Å and all of Fe1–Fe2 at 4.19 Å) lies 31 meV per Fe higher. An order that turns over less often, as with two layers up and two down, or unevenly, as with one spin in four, lies closer to parallel spins, at +17.0 meV per Fe with the full k-points, but isn't counted as the best other state. At least one more order whose period is longer than the shortest in its direction lies closer too, and isn't counted either. The list leaves out further states, from +29 up."]}}